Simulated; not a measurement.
{"formula": "SrSeO4", "space_group": "P2_1/c", "property": "Seebeck coefficient against doping and temperature", "of": {"carriers": "electrons"}, "method": {"name": "Boltzmann equation at a constant relaxation time, on HSE06's bands with spin–orbit coupling, as our own script fitted them to its levels and r²SCAN's", "program": "The DFT code and BoltzTraP2 26.3.1", "known_error": "In our only tests with gaps over 1 eV in r²SCAN, on three oxides and TiCoSb, whose gaps reach 2.2 eV, it fell short of all 14 measured coefficients, typically by a third."}, "notes": ["BoltzTraP2 interpolated the bands from 123 k-points that symmetry leaves distinct, and misses further points near the edges by about 2 meV.", "Each mass is that of one parabolic band with as many electrons and the same conductivity or Seebeck coefficient.", "The values without an axis are for grains of all orientations side by side. In so low a symmetry the axes are the conductivity's principal ones, which are found anew at each doping and temperature.", "While one sign of carrier conducts, the coefficient depends on how the relaxation time changes with energy, and not on its length. The second set of values has scattering in proportion to the density of states, which in doped crystals missed measurements by more, nearly always falling short, and sometimes had the wrong sign.", "The highest power factor is sought among the dopings of 10¹⁷ to 10²¹ per cm³ that give the coefficient the carriers' own sign, and leave the Fermi level within 0.5 eV of the gap.", "Doping only moves the Fermi level in the static crystal's bands, which is crude at 10²¹ per cm³. Phonon drag and polarons are left out, and whether the crystal can be so doped or so heated isn't calculated.", "The remaining notes are on the crystal's structure and ground state.", "The gap in r²SCAN is typically 20 to 30% too narrow, by our tests."], "caution": "Some of these results are doubtful; see the notes after them.", "values": {"net_doping_per_cm3": [1e+18, 1e+19, 1e+20, 1e+21], "seebeck_coefficient_microvolt_per_K": {"300 K": [-407, -216, -70, null], "600 K": [-497, -302, -127, null], "900 K": [-551, -355, -170, null]}, "seebeck_coefficient_with_scattering_by_density_of_states_microvolt_per_K": {"300 K": [-356, -172, -44, null], "600 K": [-446, -252, -87, null], "900 K": [-498, -302, -122, null]}, "seebeck_coefficient_by_axis_microvolt_per_K": {"best conducting": {"300 K": [-407, -216, -70, null], "600 K": [-498, -302, -127, null], "900 K": [-552, -355, -170, null]}, "second": {"300 K": [-406, -216, -70, null], "600 K": [-497, -302, -128, null], "900 K": [-552, -355, -171, null]}, "third": {"300 K": [-407, -216, -70, null], "600 K": [-497, -301, -127, null], "900 K": [-551, -354, -170, null]}}, "conductivity_over_relaxation_time_1e18_per_ohm_m_s": {"300 K": [0.054, 0.54, 5.1, null], "600 K": [0.052, 0.51, 4.9, null], "900 K": [0.049, 0.49, 4.7, null]}, "conductivity_over_relaxation_time_by_axis_1e18_per_ohm_m_s": {"best conducting": {"300 K": [0.055, 0.55, 5.2, null], "600 K": [0.053, 0.53, 5.1, null], "900 K": [0.051, 0.51, 4.9, null]}, "second": {"300 K": [0.055, 0.55, 5.2, null], "600 K": [0.053, 0.53, 5.0, null], "900 K": [0.051, 0.51, 4.9, null]}, "third": {"300 K": [0.051, 0.51, 4.8, null], "600 K": [0.049, 0.49, 4.6, null], "900 K": [0.047, 0.47, 4.5, null]}}, "fermi_level_above_the_conduction_band_bottom_eV": {"300 K": [-0.06, 0.01, 0.15, null], "600 K": [-0.17, -0.04, 0.13, null], "900 K": [-0.3, -0.12, 0.1, null]}, "conductivity_mass_in_electron_masses": {"300 K": [0.52, 0.53, 0.56, null], "600 K": [0.54, 0.55, 0.57, null], "900 K": [0.57, 0.57, 0.59, null]}, "seebeck_mass_in_electron_masses": {"300 K": [0.51, 0.51, 0.52, null], "600 K": [0.52, 0.52, 0.52, null], "900 K": [0.52, 0.52, 0.53, null]}, "highest_power_factor_over_relaxation_time_1e10_W_per_m_K2_s": {"300 K": 2.9, "600 K": 8.0, "900 K": 14}, "doping_at_that_power_factor_per_cm3": {"300 K": 3e+19, "600 K": 9e+19, "900 K": 2e+20}, "seebeck_coefficient_at_that_power_factor_microvolt_per_K": {"300 K": -130, "600 K": -137, "900 K": -139}, "gap_of_these_bands_eV": 5.97}, "structure": {"cell": {"a": 6.871, "b": 7.355, "c": 8.665, "beta": 127.03}, "sites": [["Sr", "4e", 0.1787, 0.1567, 0.2795], ["Se", "4e", 0.3085, 0.665, 0.1935], ["O", "4e", 0.1165, 0.6621, 0.6148], ["O", "4e", 0.1913, 0.5047, 0.2469], ["O", "4e", 0.3287, 0.6099, 0.0194], ["O", "4e", 0.4108, 0.2152, 0.1241]], "relaxed_in": "r²SCAN", "starting_structure": "a measured one from the Crystallography Open Database"}, "ground_state": {"method": "r²SCAN", "program": "dft", "energy_above_hull_meV_per_atom": 0, "magnetic_order": "none"}, "notes_on_the_results": {"notes": ["The bands are r²SCAN's, corrected by a fit to HSE06's own levels at 36 k-points. Near the edges the fit misses a point that is left out of it by about 2 meV, on average.", "The bands have a gap of 5.97 eV, against a gap of 4.68 eV in r²SCAN with spin–orbit coupling.", "Within 0.3 eV of their bottom, the conduction bands have minima at Γ (one valley).", "A null Seebeck coefficient at one doping is where the Fermi level would lie over 0.5 eV beyond the gap, which wasn't calculated."]}, "run_times": {"this_property": ["r²SCAN+SOC single point with band energies, 7 runs (24 atoms, 36 k-points): from 17 s (bands at 4 k-points) to 64 s (bands at 45 k-points) on 16 vCPUs (AMD EPYC), summing to 4.0 min.", "Gaussian-process model of a hybrid's correction to the bands, 3 runs: 2 s each on 4 vCPUs (AMD EPYC), summing to 6 s.", "HSE06+SOC single point with band energies, 4 runs (24 atoms, 12 k-points, light settings): from 73 s (bands at 6 k-points) to 81 s (bands at 9 k-points) on 32 vCPUs (AMD EPYC), summing to 5.1 min.", "BoltzTraP2, band interpolation and Boltzmann transport (24 atoms, 19 bands, 123 irreducible k-points): 11 s on 4 vCPUs (AMD EPYC).", "BoltzTraP2, band interpolation and search for valleys (24 atoms, 19 bands, 123 irreducible k-points): 5 s on 4 vCPUs (AMD EPYC).", "Together these used 3.8 vCPU-hours."]}}